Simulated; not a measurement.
{"property": "capture of carriers at a defect's level", "host": "wurtzite GaN", "formula": "GaN", "space_group": "P6_3mc", "defect": "Mn on a site of Ga next to Sn on a site of Ga", "symbol": "Mn_Ga–Sn_Ga", "level": "(+1/0)", "series": ["Capture at the levels of Mn_Ga–Sn_Ga in wurtzite GaN", "Capture at the (+1/0) level of Mn_Ga in wurtzite GaN, alone and with a neighbouring defect", "Capture at the (+1/0) level of Sn_Ga in wurtzite GaN, alone and with a neighbouring defect"], "method": "Every value is calculated by DFT, and not measured, in our plane-wave PAW DFT code. Each is under its method's name: the screened hybrid HSE06; DD-r²SCAN, which is r²SCAN with a share of 1/ε∞ = 0.184 of unscreened exact exchange; the middle-range hybrid HISS; or plain r²SCAN, whose gap is too narrow. The cell has 156 sites, on r²SCAN's lattice, with one mean-value k-point and smooth cutoffs centred on 480 eV (HSE06 and HISS) and 510 eV (DD-r²SCAN and r²SCAN). Each charge's start came from a search of many sites, shapes and spins in r²SCAN and HSE06, on an earlier build. HSE06 relaxed those starts. To find two states that a downhill path joins, one charge's structure is then given the other charge and relaxed. Each method relaxed both states at those spins, and followed each along the line through the minima, with closed shells kept unpolarised. Lower electronic states were searched for at both minima's structures, and not at the other points. The points take a looser SCF tolerance than the default, which moved a test's energy by under 0.2 meV. Where the carrier leaves its orbital on the defect, the difference of the two curves is extended as a straight line. Levels have Kumagai and Oba's correction (Phys. Rev. B 89, 195205), and count from that method's own band edges. The ions beyond the cell are added, as a second vibration that a point charge displaces, to the relaxation energies, Huang–Rhys factors, light, barriers and cross-sections. Cross-sections follow Alkauskas, Yan and Van de Walle (Phys. Rev. B 90, 075202), on each method's anharmonic curves. All take HSE06's electron–phonon coupling with the bands within 26 meV of the edge, uncorrected for the cell's charge, and a point charge's Sommerfeld factor at HSE06's harmonic mean mass. That analysis is by our own code. There is no spin–orbit coupling, dispersion term, vibrational entropy or narrowing of the gap by vibrations.", "lab_check": {"result": "This kind missed most of the marks that were set before it was compared with measurements. Only its levels passed. The figures are HSE06's, mostly for Si, Ge and GaN, and no gate oxide or silicon nitride was checked.", "levels": "Passed in HSE06 and DD-r²SCAN, and missed in the other two. 55 of 57 were found, and missed by 0.13 eV on average (10% of the gap), and by up to 0.67. DD-r²SCAN's missed by 0.13, HISS's by 0.18 and r²SCAN's by 0.28. Differences within a host missed by 0.14 eV, which is 90% of their mean size, though those over 0.2 eV had the right sign in 93% of pairs. The only three in oxides (Ga₂O₃ and ZnO) were all about 0.4 eV too shallow (34 to 71% of their depth). HSE06's gaps of GaN and AlN are 8% too narrow, and the other hybrids' 5 to 16% too wide. Oxides' gaps may be further off.", "relaxation_energies": "Missed. 20 were too large by 0.17 eV on average (53% of the measured mean), as an offset and not a factor, and the other hybrids' were larger still. In GaN about 0.07 eV of that comes from how the measured ones are defined. Changes within a host were good to 28%, and those over 0.1 eV had the right sign in 96% of pairs. Ten phonon energies were 37% too low, largely as they leave out the ions beyond the cell.", "light": "Missed. All 16 energies were too low, by 0.45 eV on average (17%; DD-r²SCAN's missed by 12% and HISS's by 11%) and by up to 1.3 in ZnO, though changes over 0.2 eV within a host all had the right sign. Ten widths in GaN were within 11% on average, but their order was unreliable.", "cross_sections": "Missed badly. 30 of 44 got a value. The 16 that release under three times their relaxation energy were off by a median factor of 10, and by up to 10⁵. The other 14 were off by a median factor of about 6,000, and by up to 10¹⁰ or more, nearly all too low, as were all 7 at attractive centres.", "barriers": "Missed. The cross-sections' own had a value for only 11, which missed by 0.02 eV on average, or as much as their size. Of the 16 classical barriers on the curves, 8 were under 0.1 eV, and the rest were 0.12 to 2.3 eV. So a high barrier or a small cross-section here doesn't show that the real capture is slow."}, "known_error": "A random sample, of 69 levels of 25 defects, was repeated in HSE06 in a cell about twice as large, at one k-point. In gaps over 2 eV the levels moved by 0.3% of the gap on average, the relaxation energies by 1.5% of their mean and the barriers by 5% of theirs. In narrower gaps those were 1.3%, 7% and 27%, the last mostly in a few cases. Cross-sections typically moved under twofold, but at worst by over 10⁵ (in Ge). By the later, fuller set of those repeats, about one in nine distances between the minima, and one in seven Huang–Rhys factors, moved by 10% or more. Searching 26 crossings in all coordinates changed their barriers by about 20% of their mean, and lowered 5 by over 0.1 eV. In a small cell, VASP's HSE06 repeated 172 sums of the two relaxation energies to 0.3% of their mean in the wider gaps, and to 0.5% in the narrower. In one more it ended in another electronic state, and was 55% higher. A barrier that rests on an extended curve is rough. Searching 61 defects again, with three times the random moves, found a lower state at 7 of their 183 stable charges (4%).", "definitions": "Q is the mass-weighted distance along the straight line from the higher charge's minimum (x = 0) to the lower's (x = 1). A charge's relaxation energy is its energy at the other's structure above its own minimum. Its phonon energy is from the cell's curvature along Q about that minimum, and its Huang–Rhys factor counts the phonons in its relaxation. A barrier on the curves is the least classical energy at which the two states meet, with the carrier at its band's edge. Tunnelling or a crossing off the line can make a real activation energy far lower, and a repulsive centre's field adds to it. Marcus's is (released − λ)²/4λ, for the mean relaxation energy λ, where the two are within twofold. A capture is inverted if it releases more than the final charge's relaxation energy. Light's energies are vertical ones, between the level and that band's edge. They're given where they lie in the gap and both charges keep the carrier on the defect, and don't show that it glows. A width is at half height, for a Gaussian. It takes one vibration along the line for all those in the cell, and so is narrower than they would give wherever soft and stiff ones both take part. A cross-section is for direct capture by many phonons alone, into one final structure, and is the coefficient over √(3kT/m), with the density-of-states mass. It leaves out capture through excited or hydrogen-like states, other vibrations, Auger capture and light, so a real one can be far larger. The carrier is taken to be in its band, though many oxides trap holes by themselves. A host's atom between the sites, with an empty site beside it, has sometimes just swung aside by about 1 Å, with its bonds whole. A small v is a vacancy.", "band_gap_eV": {"HSE06": 3.21, "DD-r²SCAN": 3.69, "HISS": 4.06, "r²SCAN": 2.36}, "level_above_valence_band_eV": {"HSE06": 1.22, "DD-r²SCAN": 1.37, "HISS": 1.28, "r²SCAN": 1.04}, "distance_between_the_minima_u½Å": {"HSE06": 1.43, "DD-r²SCAN": 1.38, "HISS": 1.38, "r²SCAN": 1.4}, "longest_move_of_an_atom_Å": {"HSE06": 0.16, "DD-r²SCAN": 0.16, "HISS": 0.17, "r²SCAN": 0.15}, "part_of_each_relaxation_energy_from_ions_beyond_the_cell_eV": 0.14, "states": [{"charge": 1, "net_spin_μB": 4, "structure_in_HSE06": "One Sn lies on a 4-fold site of Ga, with 4 N at 2.02 to 2.05 Å. One Mn lies on a 4-fold site of Ga, with 4 N at 1.94 to 2.06 Å. Those two atoms are 3.28 Å apart.", "relaxation_energy_eV": {"HSE06": 0.65, "DD-r²SCAN": 0.64, "HISS": 0.71, "r²SCAN": 0.57}, "phonon_energy_meV": {"HSE06": 48, "DD-r²SCAN": 50, "HISS": 54, "r²SCAN": 45}, "Huang_Rhys_factor": {"HSE06": 12.0, "DD-r²SCAN": 12.0, "HISS": 12.0, "r²SCAN": 11.0}}, {"charge": 0, "net_spin_μB": 5, "structure_in_HSE06": "One Sn lies on a 4-fold site of Ga, with 4 N at 2.00 to 2.05 Å. One Mn lies on a 4-fold site of Ga, with 4 N at 2.05 to 2.09 Å. Those two atoms are 3.24 Å apart.", "relaxation_energy_eV": {"HSE06": 0.73, "DD-r²SCAN": 0.73, "HISS": 0.82, "r²SCAN": 0.63}, "phonon_energy_meV": {"HSE06": 48, "DD-r²SCAN": 50, "HISS": 53, "r²SCAN": 45}, "Huang_Rhys_factor": {"HSE06": 14.0, "DD-r²SCAN": 13.0, "HISS": 14.0, "r²SCAN": 12.0}}], "electron_capture": {"reaction": "Mn_Ga–Sn_Ga(+1) + e⁻ → Mn_Ga–Sn_Ga(0)", "centre": "attractive", "energy_released_eV": {"HSE06": 1.99, "DD-r²SCAN": 2.32, "HISS": 2.77, "r²SCAN": 1.32}, "Marcus's_barrier_eV": {"HSE06": 0.61, "DD-r²SCAN": 0.98, "HISS": 1.32, "r²SCAN": 0.22}, "emitted_light_eV": {"HSE06": 1.26, "DD-r²SCAN": 1.59, "HISS": 1.96, "r²SCAN": 0.69}, "its_width_at_0_K_eV": {"HSE06": 0.49, "DD-r²SCAN": 0.5, "HISS": 0.54, "r²SCAN": 0.45}, "absorbed_light_that_frees_the_carrier_eV": {"HSE06": 2.64, "DD-r²SCAN": 2.96, "HISS": 3.48, "r²SCAN": 1.89}, "doubts_on_the_cross_section": "The coupling is that of one of several orbitals of nearly the same energy, so the carrier's own may differ. An attractive centre often captures much faster through its hydrogen-like states.", "direct_multiphonon_cross_section_at_300_K_cm²": {"HSE06": 1.8e-19, "DD-r²SCAN": 1.5e-21, "HISS": 2.6e-23, "r²SCAN": 8.4e-17}, "its_range_among_the_hybrids_in_decades": 3.8, "in_HSE06": {"coupling_eV_per_u½Å": 0.015, "coupling_taken_at": "Mn_Ga–Sn_Ga(0)", "Sommerfeld_factor_at_300_K": 7.4, "coefficient_at_300_K_cm³_per_s": 4.8e-12, "cross_section_cm²": {"150 K": 1e-19, "450 K": 5.5e-19}, "its_activation_energy_near_300_K_eV": 0.05}}, "hole_capture": {"reaction": "Mn_Ga–Sn_Ga(0) + h⁺ → Mn_Ga–Sn_Ga(+1)", "centre": "neutral", "energy_released_eV": {"HSE06": 1.22, "DD-r²SCAN": 1.37, "HISS": 1.28, "r²SCAN": 1.04}, "barrier_rests_on_an_extended_curve_in": "HSE06, DD-r²SCAN and r²SCAN", "Marcus's_barrier_eV": {"HSE06": 0.1, "DD-r²SCAN": 0.17, "HISS": 0.09, "r²SCAN": 0.08}, "emitted_light_eV": {"HSE06": 0.57, "DD-r²SCAN": 0.73, "HISS": 0.58, "r²SCAN": 0.47}, "its_width_at_0_K_eV": {"HSE06": 0.42, "DD-r²SCAN": 0.42, "HISS": 0.44}, "absorbed_light_that_frees_the_carrier_eV": {"HSE06": 1.95, "DD-r²SCAN": 2.1, "HISS": 2.1, "r²SCAN": 1.67}, "direct_multiphonon_cross_section_at_300_K_cm²": {"HSE06": 8.4e-17, "DD-r²SCAN": 1.4e-17, "HISS": 6.7e-17, "r²SCAN": 1.6e-16}, "its_range_among_the_hybrids_in_decades": 0.8, "in_HSE06": {"coupling_eV_per_u½Å": 0.015, "coupling_taken_at": "Mn_Ga–Sn_Ga(+1)", "Sommerfeld_factor_at_300_K": 1.0, "coefficient_at_300_K_cm³_per_s": 8.5e-10, "cross_section_cm²": {"150 K": 7.6e-17, "450 K": 1.1e-16}, "its_activation_energy_near_300_K_eV": 0.01}}, "agreement_between_methods": {"the_level_lies": {"in the gap's lower half": "HSE06, DD-r²SCAN, HISS and r²SCAN"}, "the_lower_barrier_on_the_curves_is": {"the hole's": "HSE06, DD-r²SCAN, HISS and r²SCAN"}, "the_electron's_capture_is": {"inverted": "HSE06, DD-r²SCAN, HISS and r²SCAN"}, "the_hole's_capture_is": {"inverted": "HSE06, DD-r²SCAN, HISS and r²SCAN"}, "range_of_λ_among_the_hybrids_as_percent_of_its_mean": 11}, "atoms_in_HSE06": {"orbital_that_takes_the_carrier": "By Löwdin's projections at x = 0.5 and one k-point, which can make like atoms differ, it has 44% on Mn1 (mostly d), 20% on N1 (mostly p), 10% on N3 (mostly p) and 9% on N2 (mostly p), and 2% on the half of the atoms that is furthest from the defect.", "bonds_and_near_distances_that_change_most_Å_from_+1_to_0": ["N1–Mn1 1.938 → 2.068", "N3–Mn1 1.954 → 2.066", "N2–Mn1 1.945 → 2.051", "Ga3–N1 1.974 → 1.898", "Ga2–N3 1.978 → 1.913", "Ga1–N2 1.973 → 1.909"], "columns": "atom | place at x = 0, in Å from the defect's middle | move to x = 1, in Å | moments at x = 0 and 1, in μB | Bader charges likewise", "nearest_atoms": ["Sn1 | 1.64 0.02 -0.01 | 0.00 0.00 0.02 | 0.02 0.03 | 2.07 2.07", "Mn1 | -1.64 -0.02 0.01 | 0.04 0.03 0.02 | 3.66 4.40 | 1.57 1.33", "N1 | -1.58 -0.01 1.95 | 0.04 0.02 0.15 | -0.02 0.07 | -1.60 -1.72", "N2 | -3.19 0.99 -0.59 | -0.07 0.01 -0.07 | 0.04 0.07 | -1.66 -1.72", "N3 | -1.51 -1.88 -0.59 | -0.03 -0.06 -0.07 | 0.03 0.07 | -1.66 -1.72", "N4 | 0.01 1.01 -0.68 | 0.06 0.04 -0.01 | 0.08 0.07 | -1.68 -1.69", "N5 | 1.65 -1.92 -0.65 | -0.01 0.01 0.00 | 0.00 0.00 | -1.66 -1.67", "N6 | 3.32 0.98 -0.65 | 0.01 0.00 0.00 | 0.01 0.01 | -1.66 -1.67", "N7 | 1.64 0.01 2.04 | 0.01 0.00 0.02 | 0.00 0.00 | -1.67 -1.67", "Ga1 | -3.14 0.95 -2.56 | -0.01 -0.01 -0.01 | 0.01 0.02 | 1.69 1.69", "Ga2 | -1.53 -1.83 -2.56 | -0.01 -0.01 -0.01 | 0.01 0.02 | 1.69 1.69", "Ga3 | 0.01 0.95 2.62 | 0.01 0.00 0.04 | 0.01 0.02 | 1.69 1.69"]}, "curves_in_HSE06": {"columns": "x | Q in u½Å | the cell's energy in eV above its own minimum, of Mn_Ga–Sn_Ga(+1) | of Mn_Ga–Sn_Ga(0). Brackets mark a point that the curve leaves out, as one charge's electrons are changing their state there or before it, and a dash one that wasn't obtained.", "points": ["-1.96 | -2.80 | 2.616 | (5.008)", "-1.47 | -2.10 | 1.415 | (3.743)", "-0.99 | -1.41 | 0.616 | 2.419", "-0.51 | -0.72 | 0.153 | 1.358", "0.00 | 0.00 | 0.000 | 0.588", "0.25 | 0.36 | 0.035 | 0.327", "0.50 | 0.71 | 0.135 | 0.144", "0.75 | 1.07 | 0.296 | 0.036", "1.00 | 1.43 | 0.509 | 0.000", "1.49 | 2.13 | (1.033) | 0.134", "2.05 | 2.92 | – | 0.590", "2.63 | 3.75 | – | 1.389", "3.26 | 4.65 | – | 2.588"]}, "host_crystal": {"primitive_cell_Å": ["3.1839 0.0000 0.0000", "-1.5920 2.7574 0.0000", "0.0000 0.0000 5.1846"], "supercell_matrix": [[3, -1, 1], [-2, -3, 2], [1, -2, -2]], "nearest_image_Å": 12.6, "means_over_directions_in_r²SCAN": {"optical_permittivity": 5.43, "static_permittivity": 9.95, "mean_longitudinal_optical_phonon_meV": 91}, "masses_of_one_band_and_valley_in_HSE06": {"electron": {"density_of_states": 0.2, "harmonic_mean": 0.2}, "hole": {"density_of_states": 1.4, "harmonic_mean": 0.51}}}, "run_times": ["HSE06 relaxation and search for lower electronic states in our DFT code, 3 runs (156 atoms): 37 to 43 s each on one H100.", "HSE06 in our DFT code: both charges' relaxations, the points of both curves, and the searches for lower electronic states (156 atoms): 264 s on one H100.", "HSE06 relaxation of the perfect supercell, and band edges in the primitive cell, in our DFT code (156 atoms): 19 s on one H200.", "HSE06 electron–phonon couplings with the band edges in our DFT code (156 atoms): 174 s on one H100.", "DD-r²SCAN in our DFT code: both charges' relaxations, the points of both curves, and the searches for lower electronic states (156 atoms): 357 s on one H100.", "DD-r²SCAN relaxation of the perfect supercell, and band edges in the primitive cell, in our DFT code (156 atoms): 17 s on one H200.", "HISS in our DFT code: both charges' relaxations, the points of both curves, and the searches for lower electronic states (156 atoms): 401 s on one H100.", "HISS relaxation of the perfect supercell, and band edges in the primitive cell, in our DFT code (156 atoms): 28 s on one H200.", "r²SCAN in our DFT code: both charges' relaxations, the points of both curves, and the searches for lower electronic states (156 atoms): 1,266 s on 32 vCPUs (AMD EPYC 9755).", "r²SCAN relaxation of the perfect supercell, and band edges in the primitive cell, in our DFT code (156 atoms): 12 s on one H200."]}